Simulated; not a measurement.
{"material": "amorphous Tb₀.₈B₀.₂O₁.₅ on 4H-SiC", "family": "amorphous insulators on GaN and silicon carbide", "design": {"channel": "4H-SiC", "host": "Tb", "guest": "B", "share": 0.2, "nitrogen": 0}, "what": "one periodic stack of amorphous Tb₀.₈B₀.₂O₁.₅ and 4H-SiC(0001), with two interfaces", "formula": "Tb32B8C120H24O72Si120", "method": "Quenched from the melt with the learned potential PET-MAD, and partly relaxed in r²SCAN (our DFT code) with the channel's inner planes held. The barriers use this stack's line-up, HSE06 edges for the channel, and dielectric-dependent PBE0 edges for the vibrating glass. The channel is two mirrored halves, whose backs are capped with hydrogen and face each other across a gap.", "check_against_measurements": {"summary": "Barriers for holes were compared with 18 photoemission values from three groups, mostly of simple oxides on GaN. A change of insulator within one group's values was 0.63 eV off, against 1.03 eV for predicting no change, but among the metal oxides alone it was hardly better than predicting no change. Barriers for electrons failed the same check (1.6 eV off, no better than no change), and oxynitrides, the interface's own dipole and the other properties are unchecked.", "properties": {"barrier for holes": {"bar": "missed, with an error in a change of 0.63 eV, where 0.5 was allowed and predicting no change gives 1.03", "least_change_taken_as_resolved": "0.65 eV"}}, "failed": {"barrier for electrons": "an error in a change of 1.63 eV, against a bar of 0.50 and 1.60 for predicting no change"}}, "known_limit": "Against 12 measured cases on GaN and SiC, ten of this method's conduction edges were within about 0.8 eV, as often high as low. MgO's was about 3 eV too low, and that of an oxide of Al and Ti 1.5 eV too high. So a change in the barrier for electrons between insulators was no better than predicting none. Where our DFT code holds a lanthanide's 4f shell in the core, it uses pslibrary's PAW files with an added f projector. That projector was set by agreement with VASP, so a repeat in VASP isn't wholly independent.", "caveats": ["The learned potential treated Tb as Y. DFT has Tb with its 4f shell in the core, so the edges leave out any 4f levels.", "By our own rule, a cell is partly crystallised if its cations' strongest Bragg peak is over half a perfect crystal's. Glassy ones have 0.15 to 0.4 of it, and some lie between.", "The hybrid's gaps of these glasses can miss those of real films by about 2 eV either way. Silica's is 9.9 eV against a measured 8.9 (Afanas'ev and Stesmans, 2000), and MgO's barriers on GaN are 2.3 eV for holes and 0.1 for electrons, against a measured 1.2 and 2.8 (Supardan and colleagues, 2019)."], "quench_ps": 13.8, "partly_crystallised": false, "strongest_bragg_peak_of_the_cations": 0.242, "barriers_ev": {"electrons": 0.325, "holes": 2.43}, "r2scan_gap_at_one_k_point_ev": 3.139, "largest_force_left_ev_angstrom": 0.066, "structure_from_learned_potential": {"lattice_angstrom": [[9.228, 5.328, 0.0], [-9.228, 5.328, 0.0], [0.0, 0.0, 45.006]], "sites_fractional": [["Si", 0.9996, 0.4977, 0.6092], ["Si", 0.1631, 0.8282, 0.6105], ["Si", 0.9984, 0.9992, 0.6101], ["Si", 0.1657, 0.3324, 0.6097], ["Si", 0.3302, 0.6627, 0.6083], ["Si", 0.331, 0.1651, 0.612], ["Si", 0.4984, 0.5022, 0.6107], ["Si", 0.6659, 0.8391, 0.6082], ["Si", 0.4928, 0.9939, 0.6079], ["Si", 0.6675, 0.3356, 0.6094], ["Si", 0.8307, 0.6683, 0.6085], ["Si", 0.8372, 0.1686, 0.606], ["C", 0.1653, 0.6657, 0.595], ["C", 0.3283, 0.9985, 0.596], ["C", 0.1663, 0.1657, 0.5962], ["C", 0.3326, 0.4975, 0.5953], ["C", 0.4963, 0.831, 0.5942], ["C", 0.4981, 0.3337, 0.597], ["C", 0.6633, 0.6676, 0.5954], ["C", 0.8348, 0.0002, 0.594], ["C", 0.6637, 0.1652, 0.5955], ["C", 0.8326, 0.5008, 0.5952], ["C", 0.9998, 0.8333, 0.5957], ["C", 0.003, 0.3352, 0.5939], ["Si", 0.1663, 0.6667, 0.5532], ["Si", 0.3318, 0.9998, 0.5535], ["Si", 0.1667, 0.1664, 0.5537], ["Si", 0.3333, 0.4993, 0.5532], ["Si", 0.4992, 0.8328, 0.5526], ["Si", 0.4992, 0.3334, 0.5539], ["Si", 0.6656, 0.6664, 0.5532], ["Si", 0.834, 0.9997, 0.5526], ["Si", 0.6658, 0.1665, 0.5531], ["Si", 0.8332, 0.5001, 0.5532], ["Si", 0.0003, 0.8335, 0.5534], ["Si", 0.0013, 0.3341, 0.5526], ["C", 0.1667, 0.5, 0.5391], ["C", 0.3333, 0.8333, 0.5391], ["C", 0.1667, 1.0, 0.5391], ["C", 0.3333, 0.3333, 0.5391], ["C", 0.5, 0.6667, 0.5391], ["C", 0.5, 0.1667, 0.5391], ["C", 0.6667, 0.5, 0.5391], ["C", 0.8333, 0.8333, 0.5391], ["C", 0.6667, 1.0, 0.5391], ["C", 0.8333, 0.3333, 0.5391], ["C", 0.0, 0.6667, 0.5391], ["C", 0.0, 0.1667, 0.5391], ["Si", 0.1667, 0.5, 0.497], ["Si", 0.3333, 0.8333, 0.497], ["Si", 0.1667, 1.0, 0.497], ["Si", 0.3333, 0.3333, 0.497], ["Si", 0.5, 0.6667, 0.497], ["Si", 0.5, 0.1667, 0.497], ["Si", 0.6667, 0.5, 0.497], ["Si", 0.8333, 0.8333, 0.497], ["Si", 0.6667, 1.0, 0.497], ["Si", 0.8333, 0.3333, 0.497], ["Si", 0.0, 0.6667, 0.497], ["Si", 0.0, 0.1667, 0.497], ["C", 0.1667, 0.6667, 0.483], ["C", 0.3333, 0.0, 0.483], ["C", 0.1667, 0.1667, 0.483], ["C", 0.3333, 0.5, 0.483], ["C", 0.5, 0.8333, 0.483], ["C", 0.5, 0.3333, 0.483], ["C", 0.6667, 0.6667, 0.483], ["C", 0.8333, 0.0, 0.483], ["C", 0.6667, 0.1667, 0.483], ["C", 0.8333, 0.5, 0.483], ["C", 0.0, 0.8333, 0.483], ["C", 0.0, 0.3333, 0.483], ["Si", 0.1667, 0.6667, 0.4411], ["Si", 0.3333, 0.0, 0.4411], ["Si", 0.1667, 0.1667, 0.4411], ["Si", 0.3333, 0.5, 0.4411], ["Si", 0.5, 0.8333, 0.4411], ["Si", 0.5, 0.3333, 0.4411], ["Si", 0.6667, 0.6667, 0.4411], ["Si", 0.8333, 0.0, 0.4411], ["Si", 0.6667, 0.1667, 0.4411], ["Si", 0.8333, 0.5, 0.4411], ["Si", 0.0, 0.8333, 0.4411], ["Si", 0.0, 0.3333, 0.4411], ["C", 1.0, 0.5, 0.4272], ["C", 0.1667, 0.8333, 0.4272], ["C", 0.0, 0.0, 0.4272], ["C", 0.1667, 0.3333, 0.4272], ["C", 0.3333, 0.6667, 0.4272], ["C", 0.3333, 0.1667, 0.4272], ["C", 0.5, 0.5, 0.4272], ["C", 0.6667, 0.8333, 0.4272], ["C", 0.5, 1.0, 0.4272], ["C", 0.6667, 0.3333, 0.4272], ["C", 0.8333, 0.6667, 0.4272], ["C", 0.8333, 0.1667, 0.4272], ["Si", 1.0, 0.5, 0.3851], ["Si", 0.1667, 0.8333, 0.3851], ["Si", 0.0, 0.0, 0.3851], ["Si", 0.1667, 0.3333, 0.3851], ["Si", 0.3333, 0.6667, 0.3851], ["Si", 0.3333, 0.1667, 0.3851], ["Si", 0.5, 0.5, 0.3851], ["Si", 0.6667, 0.8333, 0.3851], ["Si", 0.5, 1.0, 0.3851], ["Si", 0.6667, 0.3333, 0.3851], ["Si", 0.8333, 0.6667, 0.3851], ["Si", 0.8333, 0.1667, 0.3851], ["C", 0.1667, 0.6667, 0.3711], ["C", 0.3333, 0.0, 0.3711], ["C", 0.1667, 0.1667, 0.3711], ["C", 0.3333, 0.5, 0.3711], ["C", 0.5, 0.8333, 0.3711], ["C", 0.5, 0.3333, 0.3711], ["C", 0.6667, 0.6667, 0.3711], ["C", 0.8333, 0.0, 0.3711], ["C", 0.6667, 0.1667, 0.3711], ["C", 0.8333, 0.5, 0.3711], ["C", 0.0, 0.8333, 0.3711], ["C", 0.0, 0.3333, 0.3711], ["H", 0.1667, 0.6667, 0.3473], ["H", 0.3333, 0.0, 0.3473], ["H", 0.1667, 0.1667, 0.3473], ["H", 0.3333, 0.5, 0.3473], ["H", 0.5, 0.8333, 0.3473], ["H", 0.5, 0.3333, 0.3473], ["H", 0.6667, 0.6667, 0.3473], ["H", 0.8333, 0.0, 0.3473], ["H", 0.6667, 0.1667, 0.3473], ["H", 0.8333, 0.5, 0.3473], ["H", 0.0, 0.8333, 0.3473], ["H", 0.0, 0.3333, 0.3473], ["Si", 0.001, 0.5011, 0.9984], ["Si", 0.1719, 0.836, 0.0036], ["Si", 0.9995, 0.0071, 0.9998], ["Si", 0.1678, 0.3383, 0.9979], ["Si", 0.3363, 0.673, 0.9996], ["Si", 0.3325, 0.1632, 0.0015], ["Si", 0.4975, 0.5, 0.9979], ["Si", 0.6675, 0.8351, 0.9985], ["Si", 0.4981, 0.0024, 0.0022], ["Si", 0.6676, 0.3376, 0.9997], ["Si", 0.8408, 0.6711, 0.9997], ["Si", 0.8305, 0.1675, 0.9979], ["C", 0.1667, 0.6664, 0.0142], ["C", 0.335, 0.0018, 0.0169], ["C", 0.1682, 0.171, 0.0131], ["C", 0.334, 0.5032, 0.013], ["C", 0.5033, 0.8375, 0.014], ["C", 0.4985, 0.3343, 0.0132], ["C", 0.6679, 0.6671, 0.0122], ["C", 0.8317, 0.0021, 0.0133], ["C", 0.6668, 0.1694, 0.0134], ["C", 0.8353, 0.5024, 0.0137], ["C", 0.0037, 0.8398, 0.0139], ["C", 0.9988, 0.3328, 0.0126], ["Si", 0.1663, 0.6657, 0.056], ["Si", 0.3338, 0.0005, 0.0576], ["Si", 0.1668, 0.1678, 0.0556], ["Si", 0.3333, 0.5003, 0.0553], ["Si", 0.5009, 0.8338, 0.0559], ["Si", 0.4998, 0.334, 0.0556], ["Si", 0.6665, 0.6665, 0.0551], ["Si", 0.8328, 0.0005, 0.0555], ["Si", 0.6673, 0.1674, 0.0558], ["Si", 0.8337, 0.5003, 0.0556], ["Si", 0.0002, 0.8345, 0.0561], ["Si", 0.9997, 0.3331, 0.0551], ["C", 0.1667, 0.5, 0.0698], ["C", 0.3333, 0.8333, 0.0698], ["C", 0.1667, 1.0, 0.0698], ["C", 0.3333, 0.3333, 0.0698], ["C", 0.5, 0.6667, 0.0698], ["C", 0.5, 0.1667, 0.0698], ["C", 0.6667, 0.5, 0.0698], ["C", 0.8333, 0.8333, 0.0698], ["C", 0.6667, 1.0, 0.0698], ["C", 0.8333, 0.3333, 0.0698], ["C", 0.0, 0.6667, 0.0698], ["C", 0.0, 0.1667, 0.0698], ["Si", 0.1667, 0.5, 0.1119], ["Si", 0.3333, 0.8333, 0.1119], ["Si", 0.1667, 1.0, 0.1119], ["Si", 0.3333, 0.3333, 0.1119], ["Si", 0.5, 0.6667, 0.1119], ["Si", 0.5, 0.1667, 0.1119], ["Si", 0.6667, 0.5, 0.1119], ["Si", 0.8333, 0.8333, 0.1119], ["Si", 0.6667, 1.0, 0.1119], ["Si", 0.8333, 0.3333, 0.1119], ["Si", 0.0, 0.6667, 0.1119], ["Si", 0.0, 0.1667, 0.1119], ["C", 0.1667, 0.6667, 0.1259], ["C", 0.3333, 0.0, 0.1259], ["C", 0.1667, 0.1667, 0.1259], ["C", 0.3333, 0.5, 0.1259], ["C", 0.5, 0.8333, 0.1259], ["C", 0.5, 0.3333, 0.1259], ["C", 0.6667, 0.6667, 0.1259], ["C", 0.8333, 0.0, 0.1259], ["C", 0.6667, 0.1667, 0.1259], ["C", 0.8333, 0.5, 0.1259], ["C", 0.0, 0.8333, 0.1259], ["C", 0.0, 0.3333, 0.1259], ["Si", 0.1667, 0.6667, 0.1678], ["Si", 0.3333, 0.0, 0.1678], ["Si", 0.1667, 0.1667, 0.1678], ["Si", 0.3333, 0.5, 0.1678], ["Si", 0.5, 0.8333, 0.1678], ["Si", 0.5, 0.3333, 0.1678], ["Si", 0.6667, 0.6667, 0.1678], ["Si", 0.8333, 0.0, 0.1678], ["Si", 0.6667, 0.1667, 0.1678], ["Si", 0.8333, 0.5, 0.1678], ["Si", 0.0, 0.8333, 0.1678], ["Si", 0.0, 0.3333, 0.1678], ["C", 1.0, 0.5, 0.1817], ["C", 0.1667, 0.8333, 0.1817], ["C", 0.0, 0.0, 0.1817], ["C", 0.1667, 0.3333, 0.1817], ["C", 0.3333, 0.6667, 0.1817], ["C", 0.3333, 0.1667, 0.1817], ["C", 0.5, 0.5, 0.1817], ["C", 0.6667, 0.8333, 0.1817], ["C", 0.5, 1.0, 0.1817], ["C", 0.6667, 0.3333, 0.1817], ["C", 0.8333, 0.6667, 0.1817], ["C", 0.8333, 0.1667, 0.1817], ["Si", 1.0, 0.5, 0.2238], ["Si", 0.1667, 0.8333, 0.2238], ["Si", 0.0, 0.0, 0.2238], ["Si", 0.1667, 0.3333, 0.2238], ["Si", 0.3333, 0.6667, 0.2238], ["Si", 0.3333, 0.1667, 0.2238], ["Si", 0.5, 0.5, 0.2238], ["Si", 0.6667, 0.8333, 0.2238], ["Si", 0.5, 1.0, 0.2238], ["Si", 0.6667, 0.3333, 0.2238], ["Si", 0.8333, 0.6667, 0.2238], ["Si", 0.8333, 0.1667, 0.2238], ["C", 0.1667, 0.6667, 0.2378], ["C", 0.3333, 0.0, 0.2378], ["C", 0.1667, 0.1667, 0.2378], ["C", 0.3333, 0.5, 0.2378], ["C", 0.5, 0.8333, 0.2378], ["C", 0.5, 0.3333, 0.2378], ["C", 0.6667, 0.6667, 0.2378], ["C", 0.8333, 0.0, 0.2378], ["C", 0.6667, 0.1667, 0.2378], ["C", 0.8333, 0.5, 0.2378], ["C", 0.0, 0.8333, 0.2378], ["C", 0.0, 0.3333, 0.2378], ["H", 0.1667, 0.6667, 0.2616], ["H", 0.3333, 0.0, 0.2616], ["H", 0.1667, 0.1667, 0.2616], ["H", 0.3333, 0.5, 0.2616], ["H", 0.5, 0.8333, 0.2616], ["H", 0.5, 0.3333, 0.2616], ["H", 0.6667, 0.6667, 0.2616], ["H", 0.8333, 0.0, 0.2616], ["H", 0.6667, 0.1667, 0.2616], ["H", 0.8333, 0.5, 0.2616], ["H", 0.0, 0.8333, 0.2616], ["H", 0.0, 0.3333, 0.2616], ["O", 0.8495, 0.1765, 0.6417], ["O", 0.5152, 0.9281, 0.8849], ["O", 0.1675, 0.3333, 0.6464], ["O", 0.9973, 0.4929, 0.6448], ["O", 0.6527, 0.9947, 0.829], ["O", 0.9392, 0.3371, 0.8975], ["Tb", 0.3461, 0.8126, 0.6773], ["Tb", 0.0597, 0.896, 0.9366], ["O", 0.7778, 0.8134, 0.7571], ["O", 0.6122, 0.9816, 0.7625], ["O", 0.0928, 0.1072, 0.7096], ["O", 0.8658, 0.6878, 0.9636], ["Tb", 0.3156, 0.5443, 0.9304], ["O", 0.1178, 0.9029, 0.8473], ["O", 0.9993, 0.4991, 0.9625], ["O", 0.0124, 0.999, 0.7731], ["O", 0.3678, 0.5282, 0.8475], ["Tb", 0.6873, 0.6614, 0.9338], ["O", 0.4422, 0.127, 0.8201], ["Tb", 0.3975, 0.4781, 0.8019], ["Tb", 0.6682, 0.1411, 0.6677], ["O", 0.1701, 0.2705, 0.8137], ["O", 0.4978, 0.5097, 0.6488], ["B", 0.5512, 0.266, 0.8267], ["Tb", 0.4482, 0.9324, 0.7987], ["Tb", 0.7364, 0.1536, 0.8688], ["O", 0.2032, 0.8593, 0.9672], ["Tb", 0.1051, 0.2306, 0.7495], ["O", 0.6687, 0.856, 0.6439], ["O", 0.6504, 0.191, 0.9117], ["B", 0.4165, 0.3947, 0.7432], ["O", 0.4921, 0.4966, 0.9611], ["O", 0.534, 0.5224, 0.7543], ["O", 0.3806, 0.3837, 0.7133], ["O", 0.6865, 0.2916, 0.8353], ["O", 0.0817, 0.5805, 0.7757], ["O", 0.9482, 0.7462, 0.7729], ["O", 0.2931, 0.9344, 0.7072], ["O", 0.8967, 0.7712, 0.9064], ["Tb", 0.6197, 0.975, 0.93], ["Tb", 0.2898, 0.8609, 0.8804], ["B", 0.0513, 0.4726, 0.7103], ["O", 0.7883, 0.1052, 0.7019], ["O", 0.6655, 0.3408, 0.9636], ["Tb", 0.7647, 0.5637, 0.7452], ["O", 0.2392, 0.9208, 0.7846], ["B", 0.9177, 0.8559, 0.7666], ["O", 0.0011, 0.5341, 0.8375], ["O", 0.5904, 0.214, 0.7046], ["O", 0.6707, 0.3354, 0.6462], ["O", 0.1156, 0.0887, 0.9024], ["Tb", 0.5487, 0.4959, 0.8699], ["Tb", 0.1292, 0.469, 0.8653], ["O", 0.3298, 0.1259, 0.9651], ["Tb", 0.0933, 0.7335, 0.8157], ["Tb", 0.9842, 0.1672, 0.6767], ["O", 0.973, 0.0495, 0.8291], ["Tb", 0.1537, 0.7975, 0.7419], ["O", 0.0909, 0.3666, 0.7095], ["O", 0.195, 0.3377, 0.8986], ["O", 0.4707, 0.0015, 0.9649], ["O", 0.0003, 0.0026, 0.6467], ["O", 0.9976, 0.0201, 0.9632], ["Tb", 0.1435, 0.9747, 0.681], ["O", 0.1606, 0.8185, 0.6476], ["B", 0.2287, 0.228, 0.8957], ["O", 0.9863, 0.7692, 0.7083], ["Tb", 0.4948, 0.2495, 0.9276], ["O", 0.6665, 0.8353, 0.9617], ["Tb", 0.7301, 0.2, 0.7387], ["O", 0.4846, 0.7104, 0.6996], ["O", 0.9138, 0.4431, 0.716], ["O", 0.6615, 0.4648, 0.9085], ["Tb", 0.6731, 0.71, 0.6744], ["O", 0.5165, 0.3757, 0.8259], ["B", 0.3318, 0.9847, 0.9549], ["O", 0.3113, 0.786, 0.8348], ["O", 0.9024, 0.2077, 0.773], ["O", 0.7044, 0.7261, 0.8526], ["O", 0.481, 0.979, 0.6446], ["O", 0.1579, 0.6108, 0.7015], ["Tb", 0.2981, 0.4953, 0.6803], ["O", 0.6982, 0.5381, 0.6985], ["Tb", 0.8382, 0.4194, 0.9281], ["Tb", 0.5204, 0.7684, 0.8523], ["O", 0.3326, 0.2898, 0.7636], ["O", 0.516, 0.6417, 0.9031], ["O", 0.1682, 0.3426, 0.9613], ["O", 0.367, 0.263, 0.8889], ["O", 0.817, 0.1587, 0.9611], ["Tb", 0.9924, 0.1917, 0.928], ["O", 0.8098, 0.0209, 0.8985], ["O", 0.2431, 0.4857, 0.7669], ["O", 0.3154, 0.9842, 0.9235], ["O", 0.3466, 0.6906, 0.9641], ["O", 0.3322, 0.1636, 0.6489], ["Tb", 0.2107, 0.077, 0.8111], ["O", 0.2253, 0.6471, 0.8967], ["O", 0.7429, 0.3789, 0.7682], ["O", 0.8245, 0.6752, 0.6448], ["O", 0.3263, 0.6526, 0.6445], ["B", 0.2137, 0.5956, 0.7677], ["Tb", 0.9205, 0.5887, 0.6762], ["Tb", 0.5329, 0.7464, 0.7492], ["O", 0.5214, 0.7294, 0.7985], ["Tb", 0.9071, 0.9007, 0.8696], ["O", 0.9607, 0.2616, 0.8372], ["Tb", 0.5114, 0.3309, 0.6803], ["Tb", 0.7835, 0.9845, 0.7934], ["O", 0.3193, 0.7348, 0.7588], ["Tb", 0.8832, 0.3739, 0.803], ["B", 0.0359, 0.1977, 0.8268]]}, "structure_after_r2scan": {"lattice_angstrom": [[9.228, 5.328, 0.0], [-9.228, 5.328, 0.0], [0.0, 0.0, 45.006]], "sites_fractional": [["Si", 0.9997, 0.496, 0.6091], ["Si", 0.163, 0.8263, 0.6101], ["Si", 0.9976, 0.9977, 0.6096], ["Si", 0.1651, 0.3308, 0.6092], ["Si", 0.3295, 0.6611, 0.6081], ["Si", 0.3301, 0.1632, 0.6115], ["Si", 0.498, 0.5012, 0.6106], ["Si", 0.6653, 0.8385, 0.6082], ["Si", 0.4923, 0.9927, 0.6077], ["Si", 0.6676, 0.3353, 0.6094], ["Si", 0.8307, 0.6676, 0.6083], ["Si", 0.837, 0.1674, 0.6058], ["C", 0.1649, 0.664, 0.5948], ["C", 0.3281, 0.9973, 0.5958], ["C", 0.1658, 0.1644, 0.596], ["C", 0.3323, 0.4965, 0.5952], ["C", 0.4958, 0.8299, 0.5942], ["C", 0.498, 0.3327, 0.5971], ["C", 0.6632, 0.667, 0.5955], ["C", 0.8341, 0.9991, 0.5939], ["C", 0.6635, 0.1645, 0.5956], ["C", 0.8327, 0.5001, 0.5952], ["C", 0.9996, 0.8322, 0.5956], ["C", 0.0023, 0.3338, 0.5937], ["Si", 0.1662, 0.6663, 0.5531], ["Si", 0.3316, 0.9993, 0.5534], ["Si", 0.1666, 0.1661, 0.5536], ["Si", 0.3332, 0.4991, 0.5531], ["Si", 0.499, 0.8324, 0.5526], ["Si", 0.4992, 0.3333, 0.5539], ["Si", 0.6655, 0.6663, 0.5532], ["Si", 0.8339, 0.9995, 0.5525], ["Si", 0.6657, 0.1663, 0.5531], ["Si", 0.8333, 0.5, 0.5532], ["Si", 0.0004, 0.8333, 0.5533], ["Si", 0.0013, 0.3339, 0.5525], ["C", 0.1667, 0.5, 0.5391], ["C", 0.3333, 0.8333, 0.5391], ["C", 0.1667, 1.0, 0.5391], ["C", 0.3333, 0.3333, 0.5391], ["C", 0.5, 0.6667, 0.5391], ["C", 0.5, 0.1667, 0.5391], ["C", 0.6667, 0.5, 0.5391], ["C", 0.8333, 0.8333, 0.5391], ["C", 0.6667, 1.0, 0.5391], ["C", 0.8333, 0.3333, 0.5391], ["C", 0.0, 0.6667, 0.5391], ["C", 0.0, 0.1667, 0.5391], ["Si", 0.1667, 0.5, 0.497], ["Si", 0.3333, 0.8333, 0.497], ["Si", 0.1667, 1.0, 0.497], ["Si", 0.3333, 0.3333, 0.497], ["Si", 0.5, 0.6667, 0.497], ["Si", 0.5, 0.1667, 0.497], ["Si", 0.6667, 0.5, 0.497], ["Si", 0.8333, 0.8333, 0.497], ["Si", 0.6667, 1.0, 0.497], ["Si", 0.8333, 0.3333, 0.497], ["Si", 0.0, 0.6667, 0.497], ["Si", 0.0, 0.1667, 0.497], ["C", 0.1667, 0.6667, 0.483], ["C", 0.3333, 0.0, 0.483], ["C", 0.1667, 0.1667, 0.483], ["C", 0.3333, 0.5, 0.483], ["C", 0.5, 0.8333, 0.483], ["C", 0.5, 0.3333, 0.483], ["C", 0.6667, 0.6667, 0.483], ["C", 0.8333, 0.0, 0.483], ["C", 0.6667, 0.1667, 0.483], ["C", 0.8333, 0.5, 0.483], ["C", 0.0, 0.8333, 0.483], ["C", 0.0, 0.3333, 0.483], ["Si", 0.1667, 0.6667, 0.4411], ["Si", 0.3333, 0.0, 0.4411], ["Si", 0.1667, 0.1667, 0.4411], ["Si", 0.3333, 0.5, 0.4411], ["Si", 0.5, 0.8333, 0.4411], ["Si", 0.5, 0.3333, 0.4411], ["Si", 0.6667, 0.6667, 0.4411], ["Si", 0.8333, 0.0, 0.4411], ["Si", 0.6667, 0.1667, 0.4411], ["Si", 0.8333, 0.5, 0.4411], ["Si", 0.0, 0.8333, 0.4411], ["Si", 0.0, 0.3333, 0.4411], ["C", 1.0, 0.5, 0.4272], ["C", 0.1667, 0.8333, 0.4272], ["C", 0.0, 0.0, 0.4272], ["C", 0.1667, 0.3333, 0.4272], ["C", 0.3333, 0.6667, 0.4272], ["C", 0.3333, 0.1667, 0.4272], ["C", 0.5, 0.5, 0.4272], ["C", 0.6667, 0.8333, 0.4272], ["C", 0.5, 1.0, 0.4272], ["C", 0.6667, 0.3333, 0.4272], ["C", 0.8333, 0.6667, 0.4272], ["C", 0.8333, 0.1667, 0.4272], ["Si", 1.0, 0.5, 0.3851], ["Si", 0.1667, 0.8333, 0.3851], ["Si", 0.0, 0.0, 0.3851], ["Si", 0.1667, 0.3333, 0.3851], ["Si", 0.3333, 0.6667, 0.3851], ["Si", 0.3333, 0.1667, 0.3851], ["Si", 0.5, 0.5, 0.3851], ["Si", 0.6667, 0.8333, 0.3851], ["Si", 0.5, 1.0, 0.3851], ["Si", 0.6667, 0.3333, 0.3851], ["Si", 0.8333, 0.6667, 0.3851], ["Si", 0.8333, 0.1667, 0.3851], ["C", 0.1667, 0.6667, 0.3711], ["C", 0.3333, 0.0, 0.3711], ["C", 0.1667, 0.1667, 0.3711], ["C", 0.3333, 0.5, 0.3711], ["C", 0.5, 0.8333, 0.3711], ["C", 0.5, 0.3333, 0.3711], ["C", 0.6667, 0.6667, 0.3711], ["C", 0.8333, 0.0, 0.3711], ["C", 0.6667, 0.1667, 0.3711], ["C", 0.8333, 0.5, 0.3711], ["C", 0.0, 0.8333, 0.3711], ["C", 0.0, 0.3333, 0.3711], ["H", 0.1667, 0.6667, 0.3473], ["H", 0.3333, 0.0, 0.3473], ["H", 0.1667, 0.1667, 0.3473], ["H", 0.3333, 0.5, 0.3473], ["H", 0.5, 0.8333, 0.3473], ["H", 0.5, 0.3333, 0.3473], ["H", 0.6667, 0.6667, 0.3473], ["H", 0.8333, 0.0, 0.3473], ["H", 0.6667, 0.1667, 0.3473], ["H", 0.8333, 0.5, 0.3473], ["H", 0.0, 0.8333, 0.3473], ["H", 0.0, 0.3333, 0.3473], ["Si", 0.0014, 0.4998, 0.9985], ["Si", 0.1719, 0.8342, 0.0037], ["Si", 0.9992, 0.0056, 0.0], ["Si", 0.1676, 0.3366, 0.9982], ["Si", 0.3367, 0.6724, 0.9997], ["Si", 0.3315, 0.1614, 0.0017], ["Si", 0.4972, 0.4983, 0.9979], ["Si", 0.6677, 0.834, 0.9987], ["Si", 0.4986, 0.0021, 0.0026], ["Si", 0.6682, 0.3367, 0.9999], ["Si", 0.8414, 0.6698, 0.9999], ["Si", 0.8304, 0.1659, 0.9982], ["C", 0.167, 0.6652, 0.0143], ["C", 0.3348, 0.0006, 0.017], ["C", 0.1681, 0.1697, 0.0133], ["C", 0.3341, 0.5023, 0.0129], ["C", 0.5035, 0.8369, 0.014], ["C", 0.4984, 0.3328, 0.013], ["C", 0.6681, 0.6659, 0.0121], ["C", 0.8318, 0.0009, 0.0134], ["C", 0.6673, 0.1689, 0.0136], ["C", 0.8358, 0.5015, 0.0138], ["C", 0.0041, 0.8389, 0.0139], ["C", 0.999, 0.3317, 0.0127], ["Si", 0.1663, 0.6654, 0.056], ["Si", 0.3337, 0.0002, 0.0576], ["Si", 0.1668, 0.1676, 0.0557], ["Si", 0.3333, 0.5002, 0.0552], ["Si", 0.5009, 0.8338, 0.0559], ["Si", 0.4996, 0.3335, 0.0556], ["Si", 0.6665, 0.6661, 0.0551], ["Si", 0.8328, 0.0002, 0.0555], ["Si", 0.6674, 0.1672, 0.0558], ["Si", 0.8338, 0.5001, 0.0556], ["Si", 0.0003, 0.8344, 0.0561], ["Si", 0.9996, 0.3327, 0.0551], ["C", 0.1667, 0.5, 0.0698], ["C", 0.3333, 0.8333, 0.0698], ["C", 0.1667, 1.0, 0.0698], ["C", 0.3333, 0.3333, 0.0698], ["C", 0.5, 0.6667, 0.0698], ["C", 0.5, 0.1667, 0.0698], ["C", 0.6667, 0.5, 0.0698], ["C", 0.8333, 0.8333, 0.0698], ["C", 0.6667, 1.0, 0.0698], ["C", 0.8333, 0.3333, 0.0698], ["C", 0.0, 0.6667, 0.0698], ["C", 0.0, 0.1667, 0.0698], ["Si", 0.1667, 0.5, 0.1119], ["Si", 0.3333, 0.8333, 0.1119], ["Si", 0.1667, 1.0, 0.1119], ["Si", 0.3333, 0.3333, 0.1119], ["Si", 0.5, 0.6667, 0.1119], ["Si", 0.5, 0.1667, 0.1119], ["Si", 0.6667, 0.5, 0.1119], ["Si", 0.8333, 0.8333, 0.1119], ["Si", 0.6667, 1.0, 0.1119], ["Si", 0.8333, 0.3333, 0.1119], ["Si", 0.0, 0.6667, 0.1119], ["Si", 0.0, 0.1667, 0.1119], ["C", 0.1667, 0.6667, 0.1259], ["C", 0.3333, 0.0, 0.1259], ["C", 0.1667, 0.1667, 0.1259], ["C", 0.3333, 0.5, 0.1259], ["C", 0.5, 0.8333, 0.1259], ["C", 0.5, 0.3333, 0.1259], ["C", 0.6667, 0.6667, 0.1259], ["C", 0.8333, 0.0, 0.1259], ["C", 0.6667, 0.1667, 0.1259], ["C", 0.8333, 0.5, 0.1259], ["C", 0.0, 0.8333, 0.1259], ["C", 0.0, 0.3333, 0.1259], ["Si", 0.1667, 0.6667, 0.1678], ["Si", 0.3333, 0.0, 0.1678], ["Si", 0.1667, 0.1667, 0.1678], ["Si", 0.3333, 0.5, 0.1678], ["Si", 0.5, 0.8333, 0.1678], ["Si", 0.5, 0.3333, 0.1678], ["Si", 0.6667, 0.6667, 0.1678], ["Si", 0.8333, 0.0, 0.1678], ["Si", 0.6667, 0.1667, 0.1678], ["Si", 0.8333, 0.5, 0.1678], ["Si", 0.0, 0.8333, 0.1678], ["Si", 0.0, 0.3333, 0.1678], ["C", 1.0, 0.5, 0.1817], ["C", 0.1667, 0.8333, 0.1817], ["C", 0.0, 0.0, 0.1817], ["C", 0.1667, 0.3333, 0.1817], ["C", 0.3333, 0.6667, 0.1817], ["C", 0.3333, 0.1667, 0.1817], ["C", 0.5, 0.5, 0.1817], ["C", 0.6667, 0.8333, 0.1817], ["C", 0.5, 1.0, 0.1817], ["C", 0.6667, 0.3333, 0.1817], ["C", 0.8333, 0.6667, 0.1817], ["C", 0.8333, 0.1667, 0.1817], ["Si", 1.0, 0.5, 0.2238], ["Si", 0.1667, 0.8333, 0.2238], ["Si", 0.0, 0.0, 0.2238], ["Si", 0.1667, 0.3333, 0.2238], ["Si", 0.3333, 0.6667, 0.2238], ["Si", 0.3333, 0.1667, 0.2238], ["Si", 0.5, 0.5, 0.2238], ["Si", 0.6667, 0.8333, 0.2238], ["Si", 0.5, 1.0, 0.2238], ["Si", 0.6667, 0.3333, 0.2238], ["Si", 0.8333, 0.6667, 0.2238], ["Si", 0.8333, 0.1667, 0.2238], ["C", 0.1667, 0.6667, 0.2378], ["C", 0.3333, 0.0, 0.2378], ["C", 0.1667, 0.1667, 0.2378], ["C", 0.3333, 0.5, 0.2378], ["C", 0.5, 0.8333, 0.2378], ["C", 0.5, 0.3333, 0.2378], ["C", 0.6667, 0.6667, 0.2378], ["C", 0.8333, 0.0, 0.2378], ["C", 0.6667, 0.1667, 0.2378], ["C", 0.8333, 0.5, 0.2378], ["C", 0.0, 0.8333, 0.2378], ["C", 0.0, 0.3333, 0.2378], ["H", 0.1667, 0.6667, 0.2616], ["H", 0.3333, 0.0, 0.2616], ["H", 0.1667, 0.1667, 0.2616], ["H", 0.3333, 0.5, 0.2616], ["H", 0.5, 0.8333, 0.2616], ["H", 0.5, 0.3333, 0.2616], ["H", 0.6667, 0.6667, 0.2616], ["H", 0.8333, 0.0, 0.2616], ["H", 0.6667, 0.1667, 0.2616], ["H", 0.8333, 0.5, 0.2616], ["H", 0.0, 0.8333, 0.2616], ["H", 0.0, 0.3333, 0.2616], ["O", 0.8499, 0.1755, 0.6415], ["O", 0.5154, 0.9285, 0.8845], ["O", 0.1668, 0.3299, 0.646], ["O", 0.9986, 0.4883, 0.6448], ["O", 0.6532, 0.9878, 0.8289], ["O", 0.941, 0.3318, 0.8977], ["Tb", 0.3487, 0.8111, 0.6768], ["Tb", 0.0612, 0.8927, 0.9371], ["O", 0.776, 0.8003, 0.7569], ["O", 0.6123, 0.9696, 0.762], ["O", 0.0915, 0.101, 0.7094], ["O", 0.868, 0.6864, 0.9638], ["Tb", 0.3154, 0.5397, 0.931], ["O", 0.1225, 0.9022, 0.8467], ["O", 0.0017, 0.4977, 0.9626], ["O", 0.0116, 0.9879, 0.772], ["O", 0.3679, 0.5206, 0.8482], ["Tb", 0.6884, 0.6603, 0.9342], ["O", 0.4457, 0.1186, 0.8195], ["Tb", 0.3973, 0.4708, 0.8024], ["Tb", 0.6683, 0.1413, 0.6672], ["O", 0.1693, 0.2672, 0.8132], ["O", 0.4977, 0.5089, 0.6487], ["B", 0.5516, 0.2583, 0.8263], ["Tb", 0.4473, 0.921, 0.7984], ["Tb", 0.7368, 0.1483, 0.8693], ["O", 0.2048, 0.8554, 0.9673], ["Tb", 0.1043, 0.2232, 0.7491], ["O", 0.6665, 0.8556, 0.644], ["O", 0.6523, 0.1887, 0.9121], ["B", 0.4139, 0.3829, 0.7439], ["O", 0.4914, 0.4941, 0.961], ["O", 0.5331, 0.5094, 0.7549], ["O", 0.3751, 0.3755, 0.7143], ["O", 0.687, 0.288, 0.8357], ["O", 0.0836, 0.5706, 0.7762], ["O", 0.9476, 0.7355, 0.7726], ["O", 0.2939, 0.9329, 0.7073], ["O", 0.8996, 0.763, 0.9061], ["Tb", 0.6157, 0.9697, 0.9306], ["Tb", 0.2878, 0.8589, 0.8802], ["B", 0.0472, 0.4674, 0.7105], ["O", 0.7861, 0.0993, 0.7016], ["O", 0.6678, 0.3408, 0.9638], ["Tb", 0.7627, 0.552, 0.7446], ["O", 0.2393, 0.9135, 0.7842], ["B", 0.9171, 0.8448, 0.7658], ["O", 0.9991, 0.5266, 0.838], ["O", 0.5896, 0.2121, 0.705], ["O", 0.6723, 0.3373, 0.6464], ["O", 0.1159, 0.0825, 0.9024], ["Tb", 0.5524, 0.4904, 0.8697], ["Tb", 0.1316, 0.4643, 0.8654], ["O", 0.3258, 0.1213, 0.9651], ["Tb", 0.0907, 0.7273, 0.8158], ["Tb", 0.9841, 0.1632, 0.6761], ["O", 0.9755, 0.0434, 0.8282], ["Tb", 0.1529, 0.7897, 0.7413], ["O", 0.0868, 0.3614, 0.7096], ["O", 0.1964, 0.3316, 0.8988], ["O", 0.4723, 0.0034, 0.9652], ["O", 0.9974, 0.9981, 0.6464], ["O", 0.9971, 0.0169, 0.9634], ["Tb", 0.1422, 0.969, 0.6802], ["O", 0.1606, 0.8137, 0.6472], ["B", 0.2293, 0.2217, 0.8956], ["O", 0.9843, 0.7647, 0.7078], ["Tb", 0.4949, 0.2455, 0.9285], ["O", 0.6664, 0.833, 0.962], ["Tb", 0.7256, 0.1898, 0.739], ["O", 0.4814, 0.7052, 0.6994], ["O", 0.9097, 0.4376, 0.7164], ["O", 0.6603, 0.4615, 0.909], ["Tb", 0.6737, 0.7089, 0.6742], ["O", 0.5126, 0.365, 0.8256], ["B", 0.3319, 0.9824, 0.9553], ["O", 0.3084, 0.7755, 0.8349], ["O", 0.9012, 0.1973, 0.7734], ["O", 0.7066, 0.7203, 0.8519], ["O", 0.4793, 0.979, 0.6444], ["O", 0.1538, 0.6063, 0.7021], ["Tb", 0.2959, 0.4912, 0.68], ["O", 0.6951, 0.5318, 0.6981], ["Tb", 0.8402, 0.4196, 0.9281], ["Tb", 0.5201, 0.7621, 0.8533], ["O", 0.3305, 0.2772, 0.7643], ["O", 0.5175, 0.6408, 0.9024], ["O", 0.1686, 0.3394, 0.9616], ["O", 0.3673, 0.2559, 0.8887], ["O", 0.8157, 0.1558, 0.9613], ["Tb", 0.992, 0.1868, 0.9287], ["O", 0.8086, 0.0124, 0.8986], ["O", 0.2489, 0.4813, 0.766], ["O", 0.3176, 0.9808, 0.9238], ["O", 0.3501, 0.6911, 0.9641], ["O", 0.3301, 0.1592, 0.6485], ["Tb", 0.2163, 0.0753, 0.8101], ["O", 0.2271, 0.6446, 0.897], ["O", 0.7397, 0.3686, 0.769], ["O", 0.824, 0.6736, 0.6446], ["O", 0.3249, 0.6489, 0.6443], ["B", 0.2156, 0.5884, 0.7676], ["Tb", 0.9162, 0.5821, 0.6755], ["Tb", 0.5307, 0.7331, 0.749], ["O", 0.5201, 0.7213, 0.7989], ["Tb", 0.9085, 0.8975, 0.8698], ["O", 0.961, 0.2535, 0.838], ["Tb", 0.5059, 0.3254, 0.6801], ["Tb", 0.7822, 0.9715, 0.7932], ["O", 0.3197, 0.7284, 0.7588], ["Tb", 0.8832, 0.3651, 0.8033], ["B", 0.0358, 0.1914, 0.8265]]}, "definitions": "The barrier for holes is the channel's valence edge less the insulator's, and that for electrons is the insulator's conduction edge less the channel's. By our own rule, the glass's valence edge passes over one filled level for every 20 anions, which in oxides usually puts it 0.2 to 0.7 eV under the highest, and with nitrogen can put it further. Its conduction edge passes over up to as many empty levels that are spread over fewer than ten atoms.", "run_times": ["r²SCAN and HSE06 on the channel's crystal in our DFT code (8 atoms): 8 s on 16 vCPUs (Intel Xeon).", "melt, quench and vibrations of the glass with PET-MAD, 6 runs (100 atoms): 1,141 to 2,041 s each on 4 vCPUs (AMD EPYC, Intel Xeon).", "r²SCAN relaxation of the glass in our DFT code, 6 runs (100 atoms): 145 to 652 s each on 16 vCPUs (AMD EPYC).", "levels of the glass in our DFT code, once with HSE06 and twice with dielectric-dependent PBE0, 6 runs (100 atoms): 186 to 471 s each on 16 vCPUs (AMD EPYC, Intel Xeon).", "melt and quench of the insulator on the channel with PET-MAD, 10 runs (280 atoms): 829 to 5,136 s each on 16 vCPUs (AMD EPYC, Intel Xeon).", "r²SCAN relaxation of the stack in our DFT code, 10 runs (376 atoms): 219 to 445 s each on 16 vCPUs (AMD EPYC)."]}